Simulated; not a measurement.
{"formula": "YTe", "space_group": "Fm-3m", "property": "surface energy and work function", "of": {"face": "(1 1 0)", "termination": "YTe, with YTe at 2.17 Å beneath it as cut"}, "method": {"name": "r²SCAN+rVV10 on a slab", "program": "dft", "known_error": "In our r²SCAN tests, work functions were 0.2 eV too low on average and up to 0.7 (37 faces of 16 crystals), and five elements' mean surface energies within 21% of measurement; compounds' are untested."}, "notes": ["The surface stress is rough: in our test on one face of a metal, it went from 0.8 to 1.9 N/m with the mesh and the thickness.", "The cut breaks 15.0 Y–Te (3.07 Å) bonds per nm², for the two new faces together.", "The slab is bare and stoichiometric. A learned potential (PET-OMat) chose its cut and starting positions, from which r²SCAN+rVV10 relaxed it, with its middle held. A reconstruction may have been missed, and no other thickness was tried.", "The values leave out spin–orbit coupling.", "The remaining notes are on the crystal's structure and ground state.", "A real form can lie above another if it is made at high pressure or temperature. DFT can also misrank two forms, as r²SCAN puts rutile above anatase, and hcp Co above bcc."], "caution": "The crystal's structure or ground state is in some doubt; see the notes after the results.", "values": {"surface_energy_J_per_m2": 0.87, "work_function_eV": 3.08, "tensile_surface_stress_averaged_over_directions_N_per_m": 0.9, "outer_atoms_move_out_from_slab_middle_A": {"Y": -0.31, "Te": 0.13}}, "structure": {"cell": {"a": 6.138}, "sites": [["Y", "4a", 0, 0, 0], ["Te", "4b", 0.5, 0.5, 0.5]], "relaxed_in": "r²SCAN+rVV10", "starting_structure": "a measured one from the Crystallography Open Database", "slab": {"atoms": 14, "thickness_A": 15.2, "surface_cell": {"a": 4.34, "b": 6.14, "gamma": 90.0}}}, "ground_state": {"method": "r²SCAN+rVV10", "program": "dft", "energy_above_hull_meV_per_atom": 35, "magnetic_order": "none"}, "notes_on_the_results": {"notes": ["Another cut of this face gives 0.82 J/m².", "The remaining notes are on the crystal's structure and ground state.", "The crystal lies 35 meV per atom above another structure of this formula, one built by analogy with a form of ScTe, in space group P6_3/mmc."]}, "run_times": {"this_property": ["The learned potential PET-OMat, first guess at the structure, which DFT may not use (2 atoms): 10 s on 4 vCPUs (AMD EPYC).", "The learned potential PET-OMat, screening and relaxations of candidate slabs, 3 runs (at most 112 atoms): from 19 s (1 face) to 44 s (8 faces) on 16 vCPUs (AMD EPYC), summing to 94 s.", "r²SCAN+rVV10 relaxation in a fixed cell, 6 runs (cell with vacuum): from 11 s (10 atoms, 81 k-points, 4 steps) to 38 s (28 atoms, 30 k-points, 4 steps) on 16 vCPUs (AMD EPYC), summing to 2.2 min.", "r²SCAN+rVV10 single point, 7 runs: from 24 s (10 atoms, 169 k-points, cell with vacuum) to 64 s (4 atoms, 1,976 k-points) on 4 vCPUs (AMD EPYC), summing to 4.3 min.", "r²SCAN+rVV10 single point, 4 runs (cell with vacuum): from 19 s (14 atoms, 117 k-points) to 33 s (28 atoms, 63 k-points) on 16 vCPUs (AMD EPYC), summing to 1.7 min.", "Together these used 1.8 vCPU-hours.", "These runs were for 6 cuts of its faces together."]}}